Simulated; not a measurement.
{"formula": "TlNpNbO6", "space_group": "P-31c", "property": "magnetic ordering temperature, exchange couplings and magnons", "method": {"name": "r²SCAN+U (U = 1 eV on Np) fit to collinear orders' energies, with a classical Monte Carlo", "program": "The DFT code and UppASD 6.0.2", "known_error": "Our tests had too few crystals with such spins to give its error."}, "notes": ["These values belong to the calculated collinear order, which may well not be the real one, and another order would have others.", "The couplings are from the energies of collinear orders, with the relaxed crystal held. 10 runs were made, in cells of up to 36 atoms. The k-meshes have 15 to 32 points.", "The Curie–Weiss temperature is much rougher than an ordering temperature, and can have the wrong sign where couplings compete.", "With the same couplings, quantum spins S would have mean-field and Curie–Weiss temperatures (S + 1)/S times as large as these classical ones.", "With a U the couplings and magnons may still be too strong. Classical spins order too low, which can hide that in the temperature.", "The remaining notes are on the crystal's structure and ground state.", "The ground state's moments on neptunium are the spins alone, without the orbital moments that spin–orbit coupling brings. The real moments on neptunium, and their order, may be quite different, or they may vanish.", "With spin–orbit coupling a gap in r²SCAN+U is usually too narrow, so it needn't be nearer the real one than the gap without.", "r²SCAN+U can choose the wrong magnetic order, or give one to a crystal that really has none."], "caution": "Some of these results are doubtful; see the notes after them.", "structure": {"cell": {"a": 5.532, "c": 11.975}, "sites": [["Tl", "2b", 0, 0, 0], ["Np", "2c", "1/3", "2/3", 0.25], ["Nb", "2d", "2/3", "1/3", 0.25], ["O", "12i", 0.0092, 0.3895, 0.6596]], "relaxed_in": "r²SCAN+U (U = 1 eV on Np)", "starting_structure": "a calculated one from the Alexandria database"}, "values": {"curie_temperature_K": null}, "ground_state": {"method": "r²SCAN+U", "program": "dft", "energy_above_hull_meV_per_atom": 81, "magnetic_order": "ferromagnetic", "kind_of_order_is_decided_in_this_method": false}, "notes_on_the_results": {"notes": ["Because of the f moments of Np, none of the figures below is given as a value.", "They are fitted to E = −Σ J e·e over pairs of unit vectors, so a positive J favours parallel spins. There are 3 couplings, out to 8.8 Å, which take in those of longer bonds. The fit misses the energies by 0.00 meV per spin, where those energies span 0.25 meV per spin. The spins are Np 1.0 μB, by the orders' net moments. Spin–orbit coupling is left out, and the functional describes the f moments of Np badly, so what follows may be far from the truth. One of the orders lies 0.22 meV per spin below the calculated order.", "The chief couplings in meV, each with the first atom's number of such neighbours: Np–Np −0.05 (6 at 5.53 Å), +0.01 (6 at 6.79 Å), 0.00 (6 at 8.76 Å).", "All of one atom's couplings add up to: Np −0.30 meV.", "Cooled in UppASD, the model ends in a spiral with a period of about 8.7 Å, 0.23 meV per spin below this order. In that state the Np–Np pairs at 5.53 Å that are parallel in this order have a mean cosine of −0.48, and the Np–Np pairs at 6.79 Å that are parallel in this order have a mean cosine of +0.10.", "In a classical Monte Carlo (UppASD) the cooled state orders at 0.22 K, against 0.63 K in mean field. That state isn't the collinear order that was calculated. The Curie–Weiss temperature is −1.1 K for these classical spins.", "The remaining notes are on the crystal's structure and ground state.", "The magnetic order is undecided, since the lowest states are too close to rank with confidence.", "The gap depends on the order: in r²SCAN+U and on the same k-points, another state, with opposed spins and no net moment, has a gap that is 0.11 eV wider."]}, "run_times": {"this_property": ["r²SCAN+U single point, 3 runs (spin-polarised): from 39 s (18 atoms, 32 k-points) to 82 s (36 atoms, 16 k-points) on 4 vCPUs (Intel Xeon), summing to 2.9 min.", "r²SCAN+U single point, 7 runs (36 atoms, spin-polarised): from 18 s to 65 s (both of those: 16 k-points) on 16 vCPUs (Intel Xeon), summing to 5.1 min.", "UppASD, classical Heisenberg Monte Carlo temperature scan with the model's ground state (2 spins and 18 couplings per cell, supercells of some thousands of spins): 29 s on 16 vCPUs (AMD EPYC).", "Together these used 1.7 vCPU-hours."]}}